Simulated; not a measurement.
{"formula": "La3Th2UN6", "space_group": "C2/m", "property": "plasma frequency and Fermi velocity", "method": {"name": "r²SCAN", "program": "The DFT code and BoltzTraP2 26.3.1", "known_error": "In our tests on 28 metals, its plasma frequencies missed the measured ones by 13% in the median and were mostly too high, most of all in the magnets Fe and FeSn, at 1.7 and 2.6 times the measured."}, "notes": ["BoltzTraP2 interpolated the bands from 2018 irreducible k-points. The sums over the Fermi surface are at 300 K, without spin–orbit coupling, averaged over magnetic domains. The plasma frequency is Drude's, unscreened. All electrons are taken to have one mean free path λ, which isn't calculated. Correlations that make electrons heavier are left out.", "In reality an actinide's 5f bands are much changed by spin–orbit coupling and by correlation, which are left out, so these figures are only a rough guide wherever those bands reach the Fermi level.", "These are the figures of the magnetic order that is given, and can change much with that order.", "The remaining notes are on the crystal's structure and ground state.", "A partly filled 5f shell has several states in r²SCAN, and a calculation can end in one that is up to 0.1 eV per atom above the lowest, with another gap and another ranking of the magnetic orders. In our tests, r²SCAN's volumes for metals with moments on uranium ran from 4% too small to 7% too large. In our tests against measurement, r²SCAN bound U₂N₃ too strongly, by 0.12 to 0.15 eV per atom, though it had UN's formation energy right.", "DFT can miss strong correlation in the 5f bands of uranium, so the real states at the Fermi level may be quite different.", "r²SCAN can give a metal moments that are too large, or that the real one lacks, and can choose the wrong order."], "caution": "The crystal's structure or ground state is in some doubt; see the notes after the results.", "structure": {"cell": {"a": 6.314, "b": 10.928, "c": 6.364, "beta": 109.3}, "sites": [["La", "2a", 0, 0, 0], ["La", "4g", 0, 0.3327, 0], ["Th", "4h", 0, 0.1665, 0.5], ["U", "2d", 0, 0.5, 0.5], ["N", "4i", 0.261, 0, 0.7139], ["N", "8j", 0.2241, 0.3456, 0.7084]], "relaxed_in": "r²SCAN", "starting_structure": "a calculated one from the Alexandria database"}, "values": {"plasma_frequency_eV": 2.55, "rms_fermi_velocity_1e5_m_per_s": 3.56, "resistivity_times_mean_free_path_1e-16_ohm_m2": 29.0, "lowest_plasma_frequency_eV": 2.27, "highest_plasma_frequency_eV": 2.78, "resistivity_times_mean_free_path_along_best_axis_1e-16_ohm_m2": 25.5, "resistivity_times_mean_free_path_along_worst_axis_1e-16_ohm_m2": 37.0}, "ground_state": {"method": "r²SCAN", "program": "dft", "energy_above_hull_meV_per_atom": 0, "magnetic_order": "antiferromagnetic"}, "notes_on_the_results": {"notes": ["The plasma frequency is 2.78 eV at 9° from a, 2.57 along b and 2.27 at 9° from the normal to the ab plane, with a root mean square of 2.55. On their own k-mesh, these sums have 0.34 states per eV and atom at the Fermi level.", "The resistivity times λ is 25.5 × 10⁻¹⁶ Ω m² at 7° from a, 26.9 along b and 37.0 at 7° from the normal to the ab plane, with a harmonic mean of 29.0.", "The remaining notes are on the crystal's structure and ground state.", "The ground state's moments on uranium are the spins alone, without the orbital moments that spin–orbit coupling brings. The real moments on uranium, and their order, may be quite different, and in many such metals they vanish."]}, "run_times": {"this_property": ["r²SCAN single point with band energies, 12 runs (24 atoms, 256 k-points, spin-polarised): from 57 s (bands at 98 k-points) to 4.3 min (bands at 404 k-points) on 16 vCPUs, summing to 34 min.", "BoltzTraP2, band interpolation and Boltzmann transport, 4 runs (24 atoms, 18 bands): from 3 s (98 irreducible k-points) to 25 s (2,018 irreducible k-points) on 4 vCPUs (AMD EPYC), summing to 36 s.", "Together these used 9.2 vCPU-hours."]}}